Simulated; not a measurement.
{"material": "amorphous SiO₂/largely crystalline HfO₂ with an oxide layer of 75% Mo and 25% In", "family": "dipole layers between amorphous silica and largely crystalline hafnia", "design": {"dopant": "Mo", "codopant": "In", "share": 25}, "added_cations_1e14_per_cm2": {"In": 1.81, "Mo": 5.44}, "method": "Learned potentials made this structure. NEP89 quenched the two films, and PET-MAD relaxed them, and then, with every mass set to 25 u, melted the middle of the stack at 5000 K, held it at 3200 K for 4.5 ps, cooled it to 1400 K in 9 ps and then to 100 K, and relaxed it. r²SCAN at 500 eV (PAW, Γ point, dipole correction) then relaxed it for up to 12 steps, towards 0.12 eV/Å. Atoms tagged 0 stayed where the potentials put them, and those tagged 2 moved as one body. The undoped stacks' and crystalline oxides' values were calculated beforehand in the DFT code, with the same PAW files. A threshold shift is the vacuum step of a blank, which is the same stack with a layer of HfO₂, less this stack's.", "check_against_measurements": "This method missed its check: for six elements, differences between mean shifts were 0.32 V off, where 0.25 was allowed and predicting no change gives 0.44. That supports a large change's direction, and not its size. The other quantities are unchecked. No measured shift was compared for In. No measured shift was compared for Mo.", "limits": "There is no silicon channel, gate metal or fixed charge, and the layer was put at the interface by hand. The potentials have no explicit long-range electrostatics. PET-MAD's energies favour large dipoles more than r²SCAN's do, so it probably exaggerates differences between layers. The slab's free faces can set its gap. The melt's height is fixed by an assumed volume for each oxide, which the added thickness mostly repeats.", "note": "This is one small glass. Its step scatters from glass to glass by 0.6 to 1.2 V, depending on the layer, so only the mean of many is a prediction. A state's shares are as the DFT code divides it among the atoms, and another division would give other shares.", "zero_of_the_shifts": "The blank only adds HfO₂ to HfO₂, which should shift nothing, yet its vacuum step lies 0.26 ± 0.05 V from that of the stack with no layer, for an unknown cause. So the zero of these shifts is unsure by about that much, and those from the blank were mostly more negative than the measured ones.", "threshold_shift_of_all_cells_V": {"mean": -0.289, "standard_error": 0.073, "cells": 125, "mean_from_the_stack_with_no_layer": -0.028}, "r2SCAN": {"vacuum_step_hafnia_less_silica_eV": -1.608, "slab_gap_eV": 2.045, "highest_filled_state_shares": {"Si": 0.0, "O": 0.95, "Hf": 0.05, "Mo": 0.0, "In": 0.0}, "lowest_empty_state_shares": {"Si": 0.01, "O": 0.38, "Hf": 0.01, "Mo": 0.6, "In": 0.0}, "threshold_shift_V": -0.794, "largest_force_left_eV_per_angstrom": 1.49, "dopants": {"In": {"effective_coordination_number": 3.82, "oxygen_bond_angstrom": 2.05, "share_of_its_oxygens_on_Si": 0.88, "share_of_its_oxygens_on_Hf": 0.0}, "Mo": {"effective_coordination_number": 4.03, "oxygen_bond_angstrom": 1.801, "share_of_its_oxygens_on_Si": 0.36, "share_of_its_oxygens_on_Hf": 0.28}}, "Si_O_Si_bridges": 40, "oxygens_on_one_Si": 16, "O_O_bonds": 0}, "structure_from_the_learned_potentials": {"cell_angstrom": [10.5, 10.5, 30.0], "elements": "Si O O O O O Si Si Si O O Si O O O O Si O Si O O Si Si O O O Si O O Si O O Si Si O Si O Si O O Si Si Si O O O O O Si O O O O O O O O O Si O O O Si O Si O Si O O O Si O Hf Hf Hf O O O O O O O O O O O O Hf Hf Hf O O Hf Hf Hf O Hf Hf O Hf Hf O O O O O Hf O O O Hf Hf O Hf O O O Hf O Hf O O O O O O O O Hf O O O O O O Hf Hf Hf O Hf O O O O O Mo Mo O In O O O Mo O O O Mo O O O O O O O O O O Mo O Mo O O In", "tags": "11100010111010010101100000010100011110001100100101010010101101101001010122221122211221111112112221212121112211112111221221111222221221212221112211111111111111111111111111111", "positions_angstrom": [[9.793, 5.098, 11.071], [9.067, 5.096, 9.643], [5.916, 8.502, 10.84], [1.648, 9.165, 5.446], [3.771, 7.743, 5.068], [7.476, 1.032, 5.709], [1.285, 4.766, 17.275], [8.667, 5.42, 8.122], [8.31, 6.985, 13.984], [9.687, 0.923, 12.438], [5.529, 4.005, 11.247], [5.131, 8.196, 5.855], [1.766, 7.105, 13.187], [7.151, 5.95, 8.002], [3.136, 3.356, 7.012], [8.292, 8.007, 15.264], [9.757, 3.975, 6.1], [8.757, 4.686, 12.225], [4.71, 3.02, 6.984], [2.15, 2.025, 11.086], [2.028, 4.136, 9.303], [0.182, 9.459, 6.062], [2.316, 7.725, 5.764], [6.136, 0.165, 7.731], [9.752, 8.157, 5.725], [8.655, 4.036, 7.288], [6.038, 0.501, 6.172], [10.11, 2.742, 14.746], [9.465, 2.635, 5.295], [1.982, 3.584, 10.855], [4.958, 1.707, 6.046], [1.26, 6.576, 5.345], [10.224, 6.617, 5.91], [4.382, 7.961, 11.123], [0.733, 5.395, 15.802], [6.09, 2.52, 11.468], [9.906, 6.929, 13.712], [5.891, 5.716, 7.014], [1.317, 1.88, 8.313], [0.708, 3.971, 6.817], [5.546, 1.189, 8.947], [4.503, 4.944, 12.149], [0.189, 0.71, 8.472], [9.818, 6.382, 7.481], [7.695, 7.589, 12.619], [0.458, 9.828, 7.638], [9.933, 0.17, 5.346], [6.582, 1.667, 10.184], [9.016, 1.282, 6.063], [9.274, 6.441, 17.336], [6.062, 6.858, 5.839], [10.464, 0.271, 10.002], [9.345, 1.273, 7.683], [4.539, 5.926, 7.905], [3.612, 7.649, 9.734], [2.402, 7.455, 7.375], [0.032, 6.541, 11.197], [9.585, 5.311, 5.172], [9.795, 10.251, 11.388], [0.424, 3.91, 11.301], [4.741, 8.423, 7.426], [8.32, 9.612, 11.038], [0.34, 7.474, 12.47], [5.104, 2.772, 8.528], [7.136, 8.855, 11.805], [5.697, 9.625, 5.349], [1.774, 3.389, 7.882], [3.005, 4.465, 11.762], [5.662, 4.224, 6.414], [4.608, 6.532, 11.867], [3.788, 7.325, 8.182], [6.518, 9.828, 13.014], [4.373, 4.636, 24.492], [7.873, 9.888, 24.51], [6.122, 1.972, 23.395], [7.873, 0.856, 23.118], [6.106, 4.8, 21.098], [6.269, 1.55, 17.525], [6.124, 8.594, 24.879], [4.374, 3.383, 22.907], [7.876, 8.638, 22.925], [9.172, 1.222, 17.404], [4.289, 2.294, 19.367], [6.12, 5.783, 24.925], [6.119, 0.537, 24.931], [0.396, 4.723, 18.654], [6.134, 10.051, 21.083], [2.826, 6.363, 19.451], [4.381, 8.935, 20.802], [6.095, 6.199, 19.592], [6.218, 7.494, 21.187], [4.373, 0.856, 23.11], [9.613, 6.187, 19.497], [0.844, 3.558, 20.754], [4.372, 9.89, 24.507], [0.872, 0.857, 23.111], [0.872, 4.637, 24.497], [7.867, 3.717, 20.826], [4.375, 8.635, 22.924], [6.048, 1.077, 19.669], [7.871, 4.636, 24.496], [9.841, 9.074, 17.351], [2.622, 0.54, 24.928], [7.88, 2.32, 19.478], [4.343, 10.34, 19.29], [2.475, 4.781, 20.723], [2.624, 7.226, 23.404], [9.619, 3.344, 24.87], [9.679, 2.221, 21.268], [0.905, 2.186, 19.318], [4.334, 3.68, 20.781], [0.879, 8.835, 20.772], [9.626, 8.596, 24.881], [7.855, 8.95, 20.754], [9.708, 4.773, 20.959], [7.137, 2.389, 12.749], [7.873, 6.111, 23.112], [9.622, 1.974, 23.399], [4.451, 7.588, 19.273], [9.624, 7.227, 23.405], [2.624, 5.784, 24.925], [2.622, 10.028, 21.138], [9.599, 10.004, 20.996], [9.491, 7.483, 21.159], [2.584, 2.261, 21.29], [2.624, 3.344, 24.863], [0.868, 3.384, 22.913], [9.624, 0.539, 24.932], [2.623, 1.973, 23.394], [7.872, 3.384, 22.91], [4.48, 5.071, 19.273], [9.622, 5.784, 24.925], [0.874, 6.109, 23.111], [0.899, 7.312, 19.404], [0.873, 8.634, 22.923], [9.645, 0.999, 19.584], [0.872, 9.891, 24.506], [6.123, 7.226, 23.404], [6.121, 3.342, 24.864], [2.609, 0.942, 19.703], [6.057, 2.293, 21.286], [7.838, 7.72, 18.976], [4.374, 6.109, 23.106], [2.623, 8.596, 24.877], [7.821, 5.164, 19.305], [1.841, 6.692, 15.028], [1.216, 2.173, 15.387], [0.926, 10.246, 19.293], [9.284, 2.836, 12.895], [3.568, 9.081, 11.948], [4.982, 4.733, 13.698], [5.818, 5.862, 16.742], [7.602, 0.677, 16.844], [7.428, 5.725, 14.483], [4.314, 0.391, 9.537], [5.565, 7.673, 14.678], [6.136, 0.915, 13.774], [4.876, 0.776, 14.857], [7.108, 9.458, 16.902], [2.69, 7.531, 21.244], [4.976, 1.56, 12.28], [1.728, 3.266, 16.851], [7.553, 1.122, 15.032], [2.456, 5.82, 17.565], [0.182, 9.018, 12.04], [2.369, 2.258, 14.131], [7.808, 10.393, 19.204], [8.563, 8.032, 17.106], [1.659, 8.143, 15.832], [5.604, 6.025, 15.03], [3.488, 6.166, 15.133], [1.158, 0.571, 15.933], [3.351, 0.473, 11.302]]}, "structure_after_r2SCAN": {"cell_angstrom": [10.5, 10.5, 30.0], "elements": "Si O O O O O Si Si Si O O Si O O O O Si O Si O O Si Si O O O Si O O Si O O Si Si O Si O Si O O Si Si Si O O O O O Si O O O O O O O O O Si O O O Si O Si O Si O O O Si O Hf Hf Hf O O O O O O O O O O O O Hf Hf Hf O O Hf Hf Hf O Hf Hf O Hf Hf O O O O O Hf O O O Hf Hf O Hf O O O Hf O Hf O O O O O O O O Hf O O O O O O Hf Hf Hf O Hf O O O O O Mo Mo O In O O O Mo O O O Mo O O O O O O O O O O Mo O Mo O O In", "tags": "11100010111010010101100000010100011110001100100101010010101101101001010122221122211221111112112221212121112211112111221221111222221221212221112211111111111111111111111111111", "positions_angstrom": [[9.7, 5.028, 11.112], [8.994, 5.074, 9.666], [5.808, 8.526, 10.614], [1.648, 9.165, 5.446], [3.771, 7.743, 5.068], [7.476, 1.032, 5.709], [0.607, 5.521, 17.151], [8.667, 5.42, 8.122], [8.013, 7.21, 13.862], [9.504, 0.826, 12.427], [5.418, 4.006, 11.378], [5.131, 8.196, 5.855], [1.553, 7.077, 13.251], [7.151, 5.95, 8.002], [3.136, 3.356, 7.012], [7.831, 8.521, 14.867], [9.757, 3.975, 6.1], [8.721, 4.586, 12.312], [4.71, 3.02, 6.984], [2.109, 2.035, 11.154], [2.031, 4.123, 9.311], [0.182, 9.459, 6.062], [2.316, 7.725, 5.764], [6.136, 0.165, 7.731], [9.752, 8.157, 5.725], [8.655, 4.036, 7.288], [6.038, 0.501, 6.172], [10.268, 2.593, 14.811], [9.465, 2.635, 5.295], [1.922, 3.584, 10.866], [4.958, 1.707, 6.046], [1.26, 6.576, 5.345], [10.224, 6.617, 5.91], [4.31, 7.987, 11.043], [0.222, 5.912, 15.578], [6.006, 2.521, 11.516], [9.601, 7.225, 13.639], [5.891, 5.716, 7.014], [1.317, 1.88, 8.313], [0.708, 3.971, 6.817], [5.536, 1.194, 8.944], [4.384, 5.0, 12.193], [0.189, 0.71, 8.472], [9.818, 6.382, 7.481], [7.422, 7.46, 12.358], [0.458, 9.828, 7.638], [9.933, 0.17, 5.346], [6.519, 1.686, 10.218], [9.016, 1.282, 6.063], [8.724, 7.153, 17.136], [6.062, 6.858, 5.839], [10.451, 0.334, 10.005], [9.345, 1.273, 7.683], [4.539, 5.926, 7.905], [3.476, 7.686, 9.699], [2.402, 7.455, 7.375], [-0.097, 6.485, 11.253], [9.585, 5.311, 5.172], [9.734, 10.222, 11.318], [0.356, 3.868, 11.262], [4.741, 8.423, 7.426], [8.34, 9.483, 10.848], [0.191, 7.502, 12.456], [5.104, 2.772, 8.528], [7.069, 8.806, 11.547], [5.697, 9.625, 5.349], [1.774, 3.389, 7.882], [2.899, 4.476, 11.815], [5.662, 4.224, 6.414], [4.534, 6.534, 11.705], [3.788, 7.325, 8.182], [6.572, 9.849, 12.741], [3.623, 5.402, 24.212], [7.123, 10.654, 24.231], [5.373, 2.738, 23.116], [7.123, 1.622, 22.838], [5.351, 5.528, 20.743], [5.63, 2.048, 17.137], [5.374, 9.36, 24.6], [3.624, 4.149, 22.628], [7.126, 9.404, 22.645], [8.502, 2.016, 17.203], [3.577, 3.047, 19.023], [5.371, 6.549, 24.645], [5.37, 1.303, 24.652], [-0.238, 5.448, 18.514], [5.448, 10.813, 20.727], [2.071, 7.133, 19.279], [3.668, 9.698, 20.513], [5.364, 6.898, 19.228], [5.484, 8.217, 20.878], [3.623, 1.622, 22.83], [8.868, 6.941, 19.285], [0.124, 4.314, 20.492], [3.622, 10.656, 24.227], [0.122, 1.623, 22.831], [0.123, 5.403, 24.218], [7.123, 4.438, 20.547], [3.625, 9.401, 22.644], [5.247, 1.857, 19.355], [7.121, 5.402, 24.216], [8.956, 9.918, 16.949], [1.873, 1.306, 24.648], [7.097, 2.963, 19.244], [3.637, 11.071, 18.984], [1.741, 5.549, 20.521], [1.874, 7.992, 23.125], [8.869, 4.11, 24.591], [8.941, 2.994, 20.992], [0.125, 2.932, 19.04], [3.569, 4.41, 20.491], [0.111, 9.604, 20.521], [8.876, 9.362, 24.601], [7.114, 9.608, 20.503], [8.965, 5.517, 20.738], [7.046, 2.363, 12.772], [7.123, 6.877, 22.832], [8.872, 2.74, 23.12], [3.703, 8.326, 19.011], [8.874, 7.993, 23.126], [1.875, 6.55, 24.646], [1.876, 10.762, 20.745], [8.787, 10.767, 20.722], [8.765, 8.234, 20.942], [1.853, 2.996, 20.949], [1.874, 4.11, 24.583], [0.118, 4.15, 22.634], [8.874, 1.305, 24.652], [1.873, 2.739, 23.114], [7.122, 4.15, 22.631], [3.681, 5.818, 18.965], [8.873, 6.55, 24.646], [0.124, 6.875, 22.832], [0.156, 8.072, 19.184], [0.123, 9.4, 22.644], [8.948, 1.768, 19.337], [0.123, 10.657, 24.227], [5.374, 7.992, 23.124], [5.372, 4.108, 24.585], [1.852, 1.638, 19.241], [5.262, 3.036, 20.993], [7.234, 8.382, 18.749], [3.624, 6.875, 22.827], [1.873, 9.362, 24.598], [7.124, 5.839, 19.032], [1.679, 7.115, 15.139], [1.328, 2.63, 15.79], [0.092, 10.968, 19.031], [9.21, 2.722, 13.001], [3.555, 9.086, 11.944], [4.775, 5.036, 13.786], [5.57, 6.645, 16.801], [7.029, 1.027, 16.951], [7.226, 5.994, 14.608], [4.275, 0.412, 9.492], [5.308, 7.898, 14.335], [6.022, 0.757, 13.686], [4.685, 0.377, 14.594], [6.287, 9.763, 16.715], [1.964, 8.294, 20.984], [4.872, 1.542, 12.276], [1.418, 4.145, 16.896], [7.255, 1.084, 14.967], [1.656, 6.756, 17.29], [0.191, 9.026, 11.921], [2.569, 2.636, 14.67], [7.09, 11.021, 18.778], [7.861, 8.639, 16.721], [1.476, 8.769, 15.466], [5.372, 6.381, 15.043], [3.317, 6.512, 15.315], [1.628, 1.35, 16.96], [3.258, 0.44, 11.219]]}, "run_times": ["melt and quench of 2 cells with the learned potential PET-MAD, 64 runs (173 atoms): 3,303 to 6,552 s each on 4 vCPUs (AMD EPYC).", "r²SCAN relaxation, 128 runs (173 atoms): 122 to 1,024 s each on 16 vCPUs (AMD EPYC, Intel Xeon).", "HSE06 single point, 3 runs (173 atoms): 577 to 1,211 s each on 16 vCPUs (AMD EPYC, Intel Xeon)."]}